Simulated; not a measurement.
{"formula": "Ni2CuZn6", "space_group": "P-3m1", "property": "orbital make-up of the electronic states", "method": {"name": "r²SCAN, with Löwdin's projections of the states", "program": "our DFT code", "known_error": "In our tests on 61 crystals, our DFT code and VASP agreed within 0.05 eV on a centre and 1 point on a share nine times in ten, but another choice of orbitals often changes a share by 10 to 60% of itself, and typically moves a centre by 0.1 eV, or by 0.3 for an early metal's d and 0.7 for a metal's p."}, "notes": ["Our DFT code projects the states on free atoms' orbitals, made orthogonal by Löwdin's method, and our own script averages over energy, so counts and shares are approximate.", "A shell's centre is the mean energy of the middle 80% of its filled states, over all its element's atoms, and its marks are the means around their 10% and 90% points. Its count includes its share of the bonds, so a formally empty shell has one too.", "In our tests against measurement (in arXiv:1505.05245 and arXiv:2007.11150), r²SCAN put the d states of Zn and Cd 1.6 to 3.2 eV too high.", "Energies are from the Fermi level, and states are counted down to −12 eV, or −17 for Zn 3d. A shell may have gaps between its marks, so its centre is a mean and needn't be a level. Weight in a distant band can pull a mark far out, and the centre too.", "Densities of states are of both spins, and are converged to about 5%, except beside narrow peaks and in dips. Those at the Fermi level are averaged over about 0.1 eV, so beside a steep edge they take in its tail."], "caution": "Some of these results are doubtful; see the notes after them.", "values": {"filled_shells": {"Ni 3d": {"electrons_per_atom": 9.1, "centre_eV": -1.71, "lower_mark_eV": -3.1, "upper_mark_eV": -0.8}, "Cu 3d": {"electrons_per_atom": 9.8, "centre_eV": -3.46, "lower_mark_eV": -4.6, "upper_mark_eV": -2.4}, "Zn 3d": {"electrons_per_atom": 10.0, "centre_eV": -7.75, "lower_mark_eV": -8.5, "upper_mark_eV": -7.1}}, "states_at_the_fermi_level_per_eV_per_atom": 0.37, "mean_states_per_eV_per_atom_in_ranges_from_the_fermi_level": {"−1.5 to 0 eV": 0.7, "−0.3 to 0 eV": 0.39, "0 to 0.3 eV": 0.3, "0 to 1.5 eV": 0.23}, "shares_at_the_fermi_level_percent": {"Ni 3d": 35, "Cu 3d": 3, "Zn 3d": 1, "the rest": 60}, "states_at_the_fermi_level_per_eV_per_atom_of_its_element": {"Ni 3d": 0.59, "Cu 3d": 0.1, "Zn 3d": 0.008}}, "structure": {"cell": {"a": 4.115, "c": 7.667}, "sites": [["Ni", "2d", "1/3", "2/3", 0.232], ["Cu", "1a", 0, 0, 0], ["Zn", "2c", 0, 0, 0.3171], ["Zn", "2d", "1/3", "2/3", 0.563], ["Zn", "2d", "1/3", "2/3", 0.9003]], "relaxed_in": "r²SCAN", "starting_structure": "a calculated one from the Alexandria database"}, "ground_state": {"method": "r²SCAN", "program": "our DFT code", "energy_above_hull_meV_per_atom": 52, "magnetic_order": "none"}, "notes_on_the_results": {"notes": ["Within 1.5 eV of the Fermi level the density of states, per eV and atom and averaged over about 0.1 eV, is highest (2.26) at the lower end of that range. Within 1.5 eV of the Fermi level it is lowest (0.16) at the upper end of that range.", "The rest of the states lies in shells that aren't named, such as most elements' outer s, or in no orbital, as between the atoms. At the Fermi level it is so large that the named shells are a poor description. Most metals' empty p shells aren't projected on, so their neighbours' counts and shares take in part of that weight."]}, "run_times": {"this_property": ["Our DFT code, r²SCAN single point with density of states (9 atoms, 500 k-points, 2,916-point k-mesh for the density of states): 17 s on 16 vCPUs (AMD EPYC)."]}}